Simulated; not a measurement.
{"formula": "Hf3Zn2Ga4", "space_group": "C2/m", "property": "plasma frequency and Fermi velocity", "method": {"name": "r²SCAN", "program": "The DFT code and BoltzTraP2 26.3.1", "known_error": "In our tests on 28 metals, its plasma frequencies missed the measured ones by 13% in the median and were mostly too high, most of all in the magnets Fe and FeSn, at 1.7 and 2.6 times the measured."}, "notes": ["BoltzTraP2 interpolated the bands from 8572 irreducible k-points. The sums over the Fermi surface are at 300 K, without spin–orbit coupling. The plasma frequency is Drude's, unscreened. All electrons are taken to have one mean free path λ, which isn't calculated. Correlations that make electrons heavier are left out."], "structure": {"cell": {"a": 9.768, "b": 4.248, "c": 8.016, "beta": 115.46}, "sites": [["Hf", "2a", 0, 0, 0], ["Hf", "4i", 0.3374, 0, 0.3296], ["Zn", "4i", 0.3826, 0, 0.7155], ["Ga", "4i", 0.0651, 0, 0.3954], ["Ga", "4i", 0.2855, 0, 0.9483]], "relaxed_in": "r²SCAN", "starting_structure": "a calculated one from the Alexandria database"}, "values": {"plasma_frequency_eV": 3.12, "rms_fermi_velocity_1e5_m_per_s": 5.5, "resistivity_times_mean_free_path_1e-16_ohm_m2": 29.8, "lowest_plasma_frequency_eV": 2.49, "highest_plasma_frequency_eV": 4.06, "resistivity_times_mean_free_path_along_best_axis_1e-16_ohm_m2": 19.8, "resistivity_times_mean_free_path_along_worst_axis_1e-16_ohm_m2": 40.7}, "ground_state": {"method": "r²SCAN", "program": "dft", "energy_above_hull_meV_per_atom": 48, "magnetic_order": "none"}, "notes_on_the_results": {"notes": ["The plasma frequency is 4.06 eV at 3° from [101], 2.56 along b and 2.49 at 15° from [10−1], with a root mean square of 3.12. On their own k-mesh, these sums have 0.21 states per eV and atom at the Fermi level.", "The resistivity times λ is 19.8 × 10⁻¹⁶ Ω m² at 20° from the normal to the bc plane, 39.3 along b and 40.7 at 20° from c, with a harmonic mean of 29.8."]}, "run_times": {"this_property": ["r²SCAN single point with band energies, 13 runs (9 atoms, 288 k-points): from 18 s (bands at 148 k-points) to 1.8 min (bands at 2,143 k-points) on 16 vCPUs, summing to 8.8 min.", "BoltzTraP2, band interpolation and Boltzmann transport, 4 runs (9 atoms, 4 bands): from 3 s (148 irreducible k-points) to 56 s (3,032 irreducible k-points) on 4 vCPUs (AMD EPYC), summing to 73 s.", "BoltzTraP2, band interpolation and Boltzmann transport (9 atoms, 4 bands, 8,572 irreducible k-points): 2.7 min on 32 vCPUs (AMD EPYC).", "Together these used 3.9 vCPU-hours."]}}